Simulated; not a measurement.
{"material": "amorphous Si₀.₉La₀.₁O₁.₄₂N₀.₃₅ on 4H-SiC", "family": "amorphous insulators on GaN and silicon carbide", "design": {"channel": "4H-SiC", "host": "Si", "guest": "La", "share": 0.1, "nitrogen": 0.2}, "what": "one cell of amorphous Si₀.₉La₀.₁O₁.₄₂N₀.₃₅", "formula": "La4N14O57Si36", "method": "Quenched from the melt with the learned potential PET-MAD, which also gave the vibrations, and relaxed with its cell in r²SCAN (our DFT code). The gap with vibrations is from one snapshot, so its difference from the gap at rest is noisy. A gap is at Γ. It passes over one filled level for every 20 anions, and up to as many empty ones that are spread over fewer than ten atoms. The optical permittivity is from r²SCAN in VASP.", "check_against_measurements": {"summary": "Barriers for holes were compared with 18 photoemission values from three groups, mostly of simple oxides on GaN. A change of insulator within one group's values was 0.63 eV off, against 1.03 eV for predicting no change, but among the metal oxides alone it was hardly better than predicting no change. Barriers for electrons failed the same check (1.6 eV off, no better than no change), and oxynitrides, the interface's own dipole and the other properties are unchecked.", "properties": {"barrier for holes": {"bar": "missed, with an error in a change of 0.63 eV, where 0.5 was allowed and predicting no change gives 1.03", "least_change_taken_as_resolved": "0.65 eV"}}, "failed": {"barrier for electrons": "an error in a change of 1.63 eV, against a bar of 0.50 and 1.60 for predicting no change"}}, "known_limit": "Against 12 measured cases on GaN and SiC, ten of this method's conduction edges were within about 0.8 eV, as often high as low. MgO's was about 3 eV too low, and that of an oxide of Al and Ti 1.5 eV too high. So a change in the barrier for electrons between insulators was no better than predicting none.", "caveats": ["By our own rule, a cell is partly crystallised if its cations' strongest Bragg peak is over half a perfect crystal's. Glassy ones have 0.15 to 0.4 of it, and some lie between.", "The hybrid's gaps of these glasses can miss those of real films by about 2 eV either way. Silica's is 9.9 eV against a measured 8.9 (Afanas'ev and Stesmans, 2000), and MgO's barriers on GaN are 2.3 eV for holes and 0.1 for electrons, against a measured 1.2 and 2.8 (Supardan and colleagues, 2019)."], "quench_ps": 13.8, "partly_crystallised": false, "density_g_cm3": 2.772, "optical_permittivity_zz": 2.584, "gap_ev": {"r2scan": 4.446, "hse06": 5.541, "dielectric_dependent_pbe0": 7.526, "dielectric_dependent_pbe0_with_vibrations": 7.273}, "cations": {"La": {"anions_around": 6.75, "median_bond_angstrom": 2.622}, "Si": {"anions_around": 4.0, "median_bond_angstrom": 1.639}}, "largest_force_left_ev_angstrom": 0.062, "structure_from_learned_potential": {"lattice_angstrom": [[11.705, 0.0, 0.0], [0.0, 11.705, 0.0], [0.0, 0.0, 11.705]], "sites_fractional": [["O", 0.7954, 0.7478, 0.7083], ["La", 0.7739, 0.3822, 0.8513], ["O", 0.9899, 0.9382, 0.239], ["N", 0.176, 0.6375, 0.4411], ["Si", 0.111, 0.3691, 0.7314], ["O", 0.6361, 0.3632, 0.5838], ["Si", 0.6275, 0.2596, 0.2441], ["O", 0.6511, 0.8594, 0.5801], ["O", 0.2456, 0.8846, 0.1138], ["Si", 0.3382, 0.2228, 0.7162], ["O", 0.8959, 0.5925, 0.5492], ["Si", 0.5, 0.3056, 0.8977], ["O", 0.5808, 0.7648, 0.7708], ["Si", 0.0734, 0.377, 0.1906], ["O", 0.2447, 0.4894, 0.0295], ["O", 0.4699, 0.3829, 0.0106], ["O", 0.2746, 0.8008, 0.5594], ["Si", 0.4578, 0.8246, 0.3034], ["La", 0.093, 0.7838, 0.9058], ["O", 0.1918, 0.9145, 0.7257], ["O", 0.9525, 0.8883, 0.7678], ["La", 0.7283, 0.0761, 0.9871], ["Si", 0.6864, 0.8355, 0.7144], ["O", 0.3743, 0.4994, 0.1979], ["Si", 0.182, 0.152, 0.2577], ["O", 0.2325, 0.6747, 0.1417], ["N", 0.9441, 0.3273, 0.2398], ["O", 0.439, 0.2685, 0.6338], ["Si", 0.2149, 0.0322, 0.8002], ["Si", 0.0013, 0.0154, 0.1204], ["O", 0.4456, 0.8284, 0.9346], ["O", 0.3107, 0.9925, 0.5005], ["Si", 0.9359, 0.3475, 0.3882], ["N", 0.4342, 0.9649, 0.2913], ["O", 0.2232, 0.3019, 0.688], ["Si", 0.8684, 0.2523, 0.13], ["O", 0.9213, 0.0201, 0.442], ["Si", 0.0299, 0.9776, 0.364], ["N", 0.0258, 0.6786, 0.7239], ["Si", 0.6694, 0.8441, 0.4463], ["O", 0.5741, 0.5509, 0.1155], ["Si", 0.9067, 0.1305, 0.527], ["Si", 0.4803, 0.0352, 0.1692], ["N", 0.1429, 0.082, 0.1325], ["O", 0.1106, 0.1175, 0.8285], ["O", 0.8589, 0.2941, 0.9975], ["N", 0.308, 0.0837, 0.7056], ["Si", 0.893, 0.7017, 0.4623], ["Si", 0.3783, 0.0529, 0.3984], ["O", 0.9398, 0.8053, 0.5458], ["O", 0.171, 0.2865, 0.2325], ["O", 0.3713, 0.0769, 0.0944], ["O", 0.6754, 0.973, 0.389], ["Si", 0.2499, 0.0153, 0.0639], ["O", 0.7716, 0.7553, 0.4158], ["O", 0.8105, 0.3835, 0.4377], ["O", 0.1447, 0.4322, 0.8472], ["N", 0.129, 0.5062, 0.2358], ["O", 0.8824, 0.4866, 0.7443], ["O", 0.3081, 0.1424, 0.3198], ["N", 0.4494, 0.7757, 0.1651], ["O", 0.5359, 0.3597, 0.2277], ["O", 0.0814, 0.4713, 0.6413], ["Si", 0.4856, 0.446, 0.1333], ["O", 0.9732, 0.2382, 0.4682], ["O", 0.6056, 0.221, 0.9261], ["Si", 0.5301, 0.8206, 0.0461], ["Si", 0.2478, 0.538, 0.1578], ["Si", 0.4464, 0.7913, 0.7973], ["N", 0.7278, 0.9601, 0.778], ["O", 0.439, 0.4933, 0.6178], ["O", 0.4179, 0.8907, 0.7028], ["O", 0.0605, 0.6065, 0.9688], ["O", 0.0092, 0.9256, 0.0152], ["O", 0.5535, 0.7839, 0.3901], ["Si", 0.5139, 0.3852, 0.6509], ["Si", 0.9305, 0.7768, 0.6833], ["Si", 0.2072, 0.776, 0.4391], ["Si", 0.0776, 0.5672, 0.3622], ["O", 0.9979, 0.2896, 0.7513], ["N", 0.6527, 0.7546, 0.0272], ["O", 0.5583, 0.9567, 0.081], ["O", 0.7336, 0.2793, 0.1622], ["N", 0.663, 0.2277, 0.3816], ["N", 0.9449, 0.0802, 0.6575], ["O", 0.9673, 0.6583, 0.3524], ["O", 0.7351, 0.5374, 0.9576], ["O", 0.8894, 0.1008, 0.854], ["O", 0.3147, 0.7849, 0.3258], ["Si", 0.6581, 0.6176, 0.0296], ["Si", 0.3053, 0.781, 0.1763], ["La", 0.2722, 0.5965, 0.6361], ["Si", 0.9925, 0.1546, 0.7721], ["N", 0.575, 0.1246, 0.2261], ["O", 0.0577, 0.3864, 0.0526], ["O", 0.5515, 0.3868, 0.7907], ["O", 0.351, 0.6934, 0.784], ["N", 0.8914, 0.1095, 0.1186], ["O", 0.4951, 0.1007, 0.4546], ["Si", 0.8619, 0.9974, 0.7548], ["Si", 0.9669, 0.5583, 0.6669], ["O", 0.1037, 0.0944, 0.3552], ["O", 0.3814, 0.252, 0.848], ["Si", 0.7187, 0.2958, 0.4947], ["Si", 0.6065, 0.0933, 0.3714], ["Si", 0.118, 0.4837, 0.972], ["Si", 0.3058, 0.9361, 0.6323], ["O", 0.026, 0.448, 0.4162], ["O", 0.7812, 0.1874, 0.5583], ["O", 0.1159, 0.8754, 0.4084], ["O", 0.2476, 0.9891, 0.9281]]}, "structure_after_r2scan": {"lattice_angstrom": [[11.714, 0.243, 0.04], [0.243, 11.925, -0.055], [0.04, -0.055, 11.474]], "sites_fractional": [["O", 0.8031, 0.7568, 0.7108], ["La", 0.7769, 0.3813, 0.8446], ["O", 0.9912, 0.9428, 0.2388], ["N", 0.1714, 0.6395, 0.4392], ["Si", 0.1097, 0.3693, 0.729], ["O", 0.6266, 0.3627, 0.5758], ["Si", 0.6252, 0.2528, 0.2387], ["O", 0.6568, 0.8733, 0.5837], ["O", 0.2458, 0.8795, 0.1139], ["Si", 0.3383, 0.2181, 0.7178], ["O", 0.8949, 0.5978, 0.5498], ["Si", 0.4991, 0.3039, 0.8984], ["O", 0.5906, 0.7751, 0.7733], ["Si", 0.072, 0.3778, 0.188], ["O", 0.246, 0.4957, 0.0257], ["O", 0.4689, 0.3848, 0.0113], ["O", 0.2742, 0.7986, 0.5591], ["Si", 0.4564, 0.8254, 0.3067], ["La", 0.0896, 0.7849, 0.9109], ["O", 0.1895, 0.9218, 0.7188], ["O", 0.9598, 0.8928, 0.7618], ["La", 0.7279, 0.0759, 0.993], ["Si", 0.6935, 0.846, 0.7189], ["O", 0.3713, 0.4987, 0.2024], ["Si", 0.1795, 0.1505, 0.2586], ["O", 0.231, 0.6746, 0.1503], ["N", 0.941, 0.3335, 0.2351], ["O", 0.4376, 0.2624, 0.6328], ["Si", 0.2149, 0.0331, 0.7996], ["Si", 0.0025, 0.02, 0.1203], ["O", 0.4463, 0.8243, 0.9363], ["O", 0.3142, 0.988, 0.4984], ["Si", 0.9322, 0.3524, 0.3866], ["N", 0.4366, 0.9639, 0.2899], ["O", 0.2203, 0.2952, 0.6873], ["Si", 0.8685, 0.2559, 0.1265], ["O", 0.9207, 0.0279, 0.4439], ["Si", 0.0305, 0.9808, 0.366], ["N", 0.0307, 0.6793, 0.7205], ["Si", 0.6673, 0.8479, 0.448], ["O", 0.5712, 0.5454, 0.1246], ["Si", 0.9094, 0.139, 0.5286], ["Si", 0.482, 0.0288, 0.1653], ["N", 0.1431, 0.0795, 0.1321], ["O", 0.1128, 0.1221, 0.8344], ["O", 0.8668, 0.2988, 0.9933], ["N", 0.3115, 0.0818, 0.7085], ["Si", 0.8905, 0.7031, 0.4597], ["Si", 0.3794, 0.0523, 0.3981], ["O", 0.9402, 0.8056, 0.5394], ["O", 0.1651, 0.2827, 0.2331], ["O", 0.3717, 0.0661, 0.0882], ["O", 0.6751, 0.9698, 0.3825], ["Si", 0.2504, 0.0078, 0.0632], ["O", 0.7677, 0.7555, 0.4146], ["O", 0.8018, 0.3824, 0.4322], ["O", 0.147, 0.4389, 0.8412], ["N", 0.1275, 0.5036, 0.2346], ["O", 0.8847, 0.4961, 0.7503], ["O", 0.3059, 0.1408, 0.3199], ["N", 0.4508, 0.772, 0.1677], ["O", 0.5324, 0.3543, 0.2308], ["O", 0.0778, 0.4687, 0.6366], ["Si", 0.4844, 0.4441, 0.1375], ["O", 0.972, 0.2443, 0.4679], ["O", 0.6049, 0.2183, 0.929], ["Si", 0.533, 0.8126, 0.047], ["Si", 0.2457, 0.5386, 0.1588], ["Si", 0.4531, 0.79, 0.7957], ["N", 0.7364, 0.967, 0.7839], ["O", 0.4265, 0.4841, 0.6176], ["O", 0.4179, 0.8861, 0.701], ["O", 0.059, 0.6104, 0.9707], ["O", 0.0074, 0.9309, 0.0128], ["O", 0.5491, 0.7896, 0.4012], ["Si", 0.506, 0.378, 0.6488], ["Si", 0.9363, 0.7809, 0.68], ["Si", 0.2043, 0.7744, 0.4395], ["Si", 0.0742, 0.5671, 0.3619], ["O", 0.9979, 0.2939, 0.7571], ["N", 0.6543, 0.7404, 0.0309], ["O", 0.5636, 0.9453, 0.0816], ["O", 0.7296, 0.2748, 0.154], ["N", 0.6646, 0.2194, 0.3772], ["N", 0.9494, 0.0891, 0.6604], ["O", 0.9635, 0.6581, 0.3465], ["O", 0.7356, 0.521, 0.9694], ["O", 0.8925, 0.1041, 0.8593], ["O", 0.3148, 0.7868, 0.3291], ["Si", 0.6578, 0.6063, 0.0387], ["Si", 0.3068, 0.7764, 0.1775], ["La", 0.2679, 0.5982, 0.6402], ["Si", 0.9936, 0.1606, 0.7789], ["N", 0.5735, 0.121, 0.2184], ["O", 0.0639, 0.3895, 0.0472], ["O", 0.5487, 0.3804, 0.7888], ["O", 0.366, 0.6905, 0.7795], ["N", 0.8917, 0.1148, 0.1205], ["O", 0.4946, 0.1009, 0.4525], ["Si", 0.869, 0.0039, 0.7561], ["Si", 0.9674, 0.5619, 0.6684], ["O", 0.1039, 0.0931, 0.3579], ["O", 0.3815, 0.252, 0.8508], ["Si", 0.7147, 0.2945, 0.4891], ["Si", 0.6065, 0.0906, 0.3675], ["Si", 0.1189, 0.4882, 0.9699], ["Si", 0.3059, 0.9322, 0.63], ["O", 0.0182, 0.4518, 0.4138], ["O", 0.7822, 0.1954, 0.562], ["O", 0.1152, 0.8775, 0.4106], ["O", 0.244, 0.9788, 0.9259]]}, "run_times": ["r²SCAN and HSE06 on the channel's crystal in our DFT code (8 atoms): 8 s on 16 vCPUs (Intel Xeon).", "melt, quench and vibrations of the glass with PET-MAD, 6 runs (111 atoms): 949 to 2,438 s each on 4 vCPUs (AMD EPYC, Intel Xeon).", "r²SCAN relaxation of the glass in our DFT code, 6 runs (111 atoms): 104 to 341 s each on 16 vCPUs (AMD EPYC, Intel Xeon).", "levels of the glass in our DFT code, once with HSE06 and twice with dielectric-dependent PBE0, 6 runs (111 atoms): 205 to 1,278 s each on 16 vCPUs (AMD EPYC, Intel Xeon).", "melt and quench of the insulator on the channel with PET-MAD, 10 runs (287 atoms): 772 to 1,752 s each on 16 vCPUs (AMD EPYC, Intel Xeon).", "r²SCAN relaxation of the stack in our DFT code, 10 runs (383 atoms): 191 to 485 s each on 16 vCPUs (AMD EPYC, Intel Xeon)."]}